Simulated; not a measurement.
{"film": "Ir", "face": "Ir(111)", "precursor": "Ir(acac)3", "co_reactants": ["O2", "H2"], "abbreviations": {"Hacac": "acetylacetone (enol), C5H8O2", "acac": "acetylacetonate, C5H7O2"}, "about": "A calculated cycle of thermal atomic layer deposition (ALD), in growth on one face of the film itself, so it says nothing of nucleation on another material. Its values are calculated, and use a measurement only where they say so. The precursor and the process may never have been tried, and volatility wasn't calculated. * marks an adsorbed species, (g) a gas and (s) a solid. Formulas show which atoms are joined, and no multiple bonds.", "caveat": "In rev-vdW-DF2's tests of this slab with Cl, CO and an adatom, a finer k-mesh than the energies' moved an energy of adsorption by up to 0.02 eV (1.0%), a wider cell (where the site was the same) by 0.05 eV (2.3%), and more held layers by 0.06 eV (2.9%), where the percentages are of those energies' mean size.", "series": ["Thermal ALD on Ir(111) with O2 and then H2, in which the metal's precursor changes", "Thermal ALD on Ir(111) from Ir(acac)3, in which the co-reactant changes", "Thermal ALD from Ir(acac)3 and O2 and then H2, in which the film or its face changes"], "conditions": "Ir(acac)3 at 10 Pa for 2 s, then O2 at 100 Pa for 10 s, then H2 at 100 Pa for 10 s, each followed by 5 s in vacuum.", "method": {"slab": "The slab was cut from the crystal at rev-vdW-DF2's lattice (a = 3.859 Å), and is 11.1 Å thick, with its lowest 67% of atoms held.", "dft": "Plane-wave PAW DFT in our DFT code. Each adsorbed fragment and each step was calculated alone on a slab about 11 to 14 Å wide. Learned potentials proposed poses and paths, and rev-vdW-DF2 gave the structures and the adsorbates' harmonic vibrations. r²SCAN+rVV10, optB88-vdW and RPBE are single points on those. optB88-vdW is close kin to rev-vdW-DF2, so their agreement shows little. RPBE has no dispersion, and can leave a molecule unbound on those structures, which acts as a false barrier to its landing, so its kinetics means little for bulky precursors.", "network": "The steps were listed by rule: the loss of each ligand, the scissions of small fragments, chosen transfers of H and of ligands, and the ways to volatile products. A step outside that list may be faster. A metal complex or silane that any of our cycles doses is taken only in the pose in which it lands, even where a step makes it on the face. Some have a form that is lower by 0.2 to about 2 eV, so such a step can be far too slow. A larger ligand breaks down only by the one or two routes that a rough search with the learned potential PET-MAD found easiest, and takes H in one order. That choice matters: for one Ru precursor, adding other cycles' carbon fragments cut the growth 7 to 600 times, and the precursor's own deposition thousands of times.", "rates": "Harmonic transition-state theory, on the adsorbates' own modes less a saddle's lowest, with those under 50 cm⁻¹ raised to that, and ideal gases with their full entropy. There's no tunnelling, and equivalent paths count once. Diffusion and a molecule's landing in its adsorbed state are assumed to have no barrier. An atom joins or leaves a solid, with no barrier, as a bare adatom. On a flat face a lone one usually lies well above the solid, so the last ligand may leave more easily at a real step or island. A metal atom can also do so with one of the face's O, as at a kink, and in a further run with one halogen. Either can give etching, which may or may not be real. Where DFT's layers of a compound film's own elements, or of Al or Zn, gather into islands, atoms also pass straight between those and the solids, which can speed etching as well as growth, though a step's values are a lone adatom's. Other atoms first have to leave theirs.", "simulation": "Our own mean-field rate equations, with 15 sites a nm² and nothing fitted to measurements, ran from the clean face for up to 100 cycles. Residues can go on building up for thousands, so even a growth that isn't marked as still changing may later fall, or stop. By-products never return, one with a metal, Si or B but no C or H leaves no faster than its vapour pressure in that functional allows (where it isn't also a reactant, and the calculated solids and 100 Pa of O2 can make it up; RPBE's is often many powers of ten above the others', and can give false etching), and the face keeps its structure. In a cycle, residues stay on top and block the face, and a solid that their chemical potentials favour is only noted. The precursor was also run by itself, on the steps that all its cycles on this face share, and once more with its metal's carbides, nitrides, oxides and phosphides free to grow and one atomic layer of the film within reach. Any carbon of its own can also become graphite, with no barrier, in a third such run, and in no other. In those three its own O, and its N except on a nitride, are crowded as its other fragments are. No other solid has a surface of its own, so the model can miss the growth of an oxide that ends a real window. The cycles ended sooner only where they repeated exactly, or were very slow to integrate. Any others are marked as still changing if their deposit varied by over 5% plus 0.005 atoms a nm² in the last 30, unless they swing. A swing's mean can depend on the time steps. Bare foreign adatoms that are under 1e-20 a site name no solid, unless the face also holds islands of them, or bare carbon chains.", "crowding": "A fragment's binding weakens as in DFT's layers of it, or of one with the same two or more atoms other than H, and steeply beyond the densest, which a small cell can make too sharp for a large ligand. Any other, and NH3, is raised by the layer's spreading pressure times its van der Waals footprint, and if it's volatile by at most its binding. Any attraction in DFT's layers is left out, unless single atoms gather into islands. A gas with a calculated vapour pressure counts as volatile above 1e-4 Pa, a sharp switch that can itself start or stop the growth. Only this cycle's own layers lend their curves, so another cycle on this face may crowd the same fragment differently. A molecule that may lie on top of the layer takes almost no room, so one that evaporates slowly can pile up past a layer. A metal complex's saddle is raised as its reactants are, and any other by the mean of its two sides. There are no hydrogen bonds between unlike species, so NH3 and H2O are hindered too much. In 5678 of our rev-vdW-DF2 calculations of a fragment or a saddle in a layer of another, made after this rule was chosen, the mean rise was 0.52 eV, and 0.80 eV by this rule, whose mean error was 0.50 eV (77% of the rises' mean size). 40% of those layers were of O, CO, Cl or F, and 75% on pure metals. A full layer can jam, since a step's products need their whole size in it, which can give a false lack of growth. Growth can be very sensitive to those sizes: making one residue 7% smaller cut one cycle's a hundredfold, and giving fragments that differ only in H their own sizes, in place of one, moved some onsets by over 200 K, in several functionals alike. The model also assumes that H crowds only H, that bare metal atoms crowd only each other, that a co-reactant's own O, N, halogen, Si, B, Al or Zn species crowd only each other (but for O beside a halide or oxide precursor), and that all the rest crowd each other. In DFT's layers those groups do crowd each other. The assumption stands in for a real layer's defects and for reactions on top of it, so the groups' amounts can add up to more than a real face holds. One further run has a single group. Where a layer was calculated in two cells, and its lone fragment binds more strongly in the wider one than in the narrower, that gain is left out, as is any smaller repulsion."}, "checks_against_measurements": ["This model missed our pass mark against published processes (70% of each outcome right, and temperatures within 50 K, better than guessing their median and 75% in order). So did an earlier version, whose cases guided its changes. It ran at its own doses, on flat faces, and is fitted to no case, but wasn't built blind to any. Growth counted, self-limited or not, at any temperature that the paper tried, unless one foreign solid stayed favoured. The figures are rev-vdW-DF2's. Its new cases are too few for a pass. Of 6 processes that grew the metal, it grew it in 3, but all of those are just old cases with one more dose. In 6 that grew an oxide or a nitride, it grew no metal, but nothing else either. For 7 precursors, its temperatures of decomposition were a mean 219 K from the published ones (42% of the absolute temperature; +162 K with its sign), or 120 K (23%; +40 K) if their carbon can become graphite, against 85 K for guessing their median. Many of the published ones are only upper bounds, and one is disputed. On the old cases, which are no test of the changes, it grew the metal in 19 of the 24 that did (RPBE in 4, and rev-vdW-DF2 in 2 if every adsorbate crowds every other), and wrongly in 3 of the 11 that didn't. It was off by 78 K (16%; +58 K) in 18 lowest reported temperatures of growth, against 47 K for guessing, and by 267 K (50%; +255 K) in 8 of decomposition, or 126 K (24%; +37 K) with graphite, against 86 K. Temperatures outside 50 to 650 °C count as those ends, and without graphite 9 of the 15 precursors didn't decompose below 650 °C. Most of the processes that grew the metal burn the ligands of Ru, Rh or Ir, and none confirms the model's growth from a chloride, or of a silicide or an aluminide.", "Against the tabulated enthalpies of 26 whole reactions of 12 precursors (halides, carbonyls and RuO₄), for each molecule of precursor, the mean absolute error was 1.57 eV (47% of the mean size) in rev-vdW-DF2, 1.59 (47%) in r²SCAN+rVV10, 1.94 (57%) in optB88-vdW and 1.76 (52%) in RPBE. Every one was too far uphill in every method, so the methods' spread doesn't show this error. VASP repeated three of them in all but RPBE, and was a further 0.05 to 0.36 eV uphill (2% to 13% of the error). In rev-vdW-DF2, 93 differences between them of over 0.3 eV (5.1 on average) were 15% off, and 95% had the right sign. So rev-vdW-DF2 missed our pass mark (0.5 eV and 15%). For 3 that burn two precursors' ligands, the mean absolute error was 5.53 eV (8.9% of the mean size) in rev-vdW-DF2, 4.46 (7.1%) in r²SCAN+rVV10, 5.67 (9.1%) in optB88-vdW and 4.88 (7.8%) in RPBE. So rev-vdW-DF2 missed our pass mark (the same).", "Against 15 barriers of small molecules on Ru, Rh, Ir and NiAl, derived from measurements (three are those of functionals that match molecular beams, one of them RPBE), the mean absolute error was 0.41 eV (46% of the mean size) in rev-vdW-DF2, 0.50 (55%) in r²SCAN+rVV10, 0.35 (39%) in optB88-vdW and 0.16 (18%) in RPBE. On average rev-vdW-DF2 put the 7 from the gas 0.56 eV (77%) too low, the 5 splittings on the surface 0.29 eV (31%) too low and the 3 recombinations 0.28 eV (22%) too high. In rev-vdW-DF2, 29 differences between them of over 0.2 eV (0.87 on average) were 58% off, and 86% had the right sign. So rev-vdW-DF2 missed our pass mark (0.2 eV and 25%, with differences under 50% off and 85% right in sign). RPBE met it. Trends between faces are barely tested. No measured case had a halogen, a precursor or a large ligand, or was on Mo or a silicide.", "Against 9 binding energies of H, O and small molecules on Ru, Rh and Ir, derived from measurements, the mean absolute error was 0.33 eV (29% of the mean size) in rev-vdW-DF2, 0.49 (43%) in r²SCAN+rVV10, 0.33 (29%) in optB88-vdW and 0.29 (25%) in RPBE. In rev-vdW-DF2, all of them were too strong. RPBE's error is mostly that of NH₃ and two alkanes, which it binds too weakly or not at all. In rev-vdW-DF2, 7 differences between them of over 0.2 eV (0.61 on average) were 25% off, and 100% had the right sign. So rev-vdW-DF2 missed our pass mark (0.2 eV and 25%, with differences under 50% off and 85% right in sign). Trends between faces are barely tested. No measured case had a halogen, a precursor or a large ligand, or was on Mo or a compound."], "this_network": {"fragments": 60, "steps": {"with a saddle": 118, "with an estimated top": 4, "left out for want of a value": 1}, "layers": 11, "left_out": ["CH3CH* + O* → CH3C* + OH*"]}, "how_steps_are_given": "Each functional's list is the reaction energy and the barrier (electronic, in eV), and log10 of the rate constant per second at 200, 300 and 400 °C. All are for the bare face, and count from reactants that lie apart, so crowding changes them. A rate is the constant times each reactant's coverage, and a landing's is for one site at its dose's pressure. The bonds and the prefactor are rev-vdW-DF2's, and the prefactor goes with the electronic barrier at 300 °C. The lists of fastest steps rank only scissions, chosen transfers and desorption, and not additions or most other reverse steps, which may be faster.", "cycle": {"simulation": "rev-vdW-DF2's at 250 °C", "outcome": "self-limited growth", "its last cycle's balance for each Ir atom, to two figures, without traces but with side reactions, which an endless supply of gas can make huge": "Ir(acac)3(g) + 7 H2(g) + 18 O2(g) → Ir(s) + 9.2 CO2(g) + 5.8 CO(g) + 18 H2O(g)", "route": "One closed route along that cycle's net flows, for one unit of Ir. Others run beside it, so its net reaction needn't be the balance. On balance this route takes up no H2.", "net": {"reaction": "Ir(acac)3(g) + 57/4 O2(g) → Ir(s) + 9 CO2(g) + 6 CO(g) + 21/2 H2O(g)", "electronic energy, and free energy at 200, 300 and 400 °C with each gas at 1 bar, in eV": {"rev-vdW-DF2": [-52.04, -59.6, -61.12, -62.63], "r²SCAN+rVV10": [-50.77, -58.33, -59.85, -61.36], "optB88-vdW": [-52.01, -59.57, -61.09, -62.6], "RPBE": [-53.02, -60.58, -62.09, -63.61]}, "agreement": "The functionals agree on the sign at 300 °C, where they differ by up to 2.24 eV, or 4% of its mean size.", "by_other_methods": {"about": "Enthalpy at 298 K, partly from measurement. The gases and the solid's free atoms are in each method, in Gaussians, with rev-vdW-DF2's vibrations. The atoms condense by their elements' measured enthalpies of sublimation (CRC Handbook, 2000), and a compound forms from its elements in rev-vdW-DF2. It has no spin–orbit coupling, whose lowering of a heavy atom would put deposition further downhill. No rate or simulation uses it. Against the tabulated enthalpies of 12 reductions of gaseous halides and oxides by H₂, the mean absolute error was 0.46 eV (20% of the mean size) in ωB97M-V, 0.55 (23%) in ωB97M(2) and 0.35 (15%) in CCSD(T). So ωB97M-V missed our pass mark (0.5 eV and 15%). On the 26 reactions by which the slabs' methods were checked, the mean absolute error was 0.72 eV (21% of the mean size) in ωB97M-V, 0.85 (25%) in ωB97M(2) and 0.32 (9.4%) in CCSD(T). On the 3 that burn ligands, the mean absolute error was 1.68 eV (2.7% of the mean size) in ωB97M-V, 1.68 (2.7%) in ωB97M(2) and 0.32 (2.1%) in CCSD(T) (on the 1 that gave a value). No scored case had Rh or Ir.", "enthalpy_at_25_°C_eV": {"ωB97M-V": -57.14, "ωB97M(2)": -56.98}}}, "doses": [{"dose": "Ir(acac)3", "sum": "Ir(acac)3(g) → Ir(s) + 6 CO(g) + 6 H2(g) + 9 CH*", "steps": [{"step": "Ir(acac)3(g) → Ir(acac)3*", "rev-vdW-DF2": [-2.22, 0.0, 3.6, 3.5, 3.5], "r²SCAN+rVV10": [-3.06, 0.0, 3.6, 3.5, 3.5], "optB88-vdW": [-2.22, 0.0, 3.6, 3.5, 3.5], "RPBE": [1.53, 1.53, -22.2, -19.4, -17.3]}, {"step": "Ir(acac)3* → Ir(CH3C(O)CC(CH3)O)(acac)2* + H*", "rev-vdW-DF2": [-0.91, 0.5, 9.5, 10.2, 10.7], "r²SCAN+rVV10": [-1.14, 0.5, 9.6, 10.3, 10.8], "optB88-vdW": [-0.9, 0.57, 8.8, 9.6, 10.2], "RPBE": [0.07, 0.55, 9.0, 9.8, 10.4], "bonds_at_the_saddle": "C–H 1.54 Å", "log10_prefactor": 14.6}, {"step": "Ir(CH3C(O)CC(CH3)O)(acac)2* → Ir(acac)2* + CH3C(O)CC(CH3)O*", "rev-vdW-DF2": [-0.49, 0.66, 6.4, 7.6, 8.5], "r²SCAN+rVV10": [-0.49, 0.75, 5.4, 6.8, 7.8], "optB88-vdW": [-0.45, 0.67, 6.3, 7.6, 8.4], "RPBE": [-1.0, 0.49, 8.2, 9.1, 9.8], "bonds_at_the_saddle": "Ir–O 3.27 Å", "log10_prefactor": 13.4}, {"step": "Ir(acac)2* → Ir(CH3C(O)CC(CH3)O)(acac)* + H*", "rev-vdW-DF2": [-0.8, 0.57, 8.1, 8.8, 9.3], "r²SCAN+rVV10": [-0.83, 0.56, 8.3, 8.9, 9.4], "optB88-vdW": [-0.54, 0.87, 5.0, 6.2, 7.1], "RPBE": [-0.56, 1.08, 2.8, 4.4, 5.5], "bonds_at_the_saddle": "C–H 1.50 Å", "log10_prefactor": 13.9}, {"step": "Ir(CH3C(O)CC(CH3)O)(acac)* → Ir(acac)* + CH3C(O)CC(CH3)O*", "rev-vdW-DF2": [0.24, 0.96, 4.0, 5.8, 7.1], "r²SCAN+rVV10": [0.2, 0.96, 4.0, 5.8, 7.1], "optB88-vdW": [0.21, 0.89, 4.7, 6.5, 7.6], "RPBE": [-0.28, 0.7, 6.8, 8.2, 9.1], "bonds_at_the_saddle": "Ir–O 2.69 Å", "log10_prefactor": 14.3}, {"step": "Ir(acac)* → Ir(CH3C(O)CC(CH3)O)* + H*", "rev-vdW-DF2": [-0.18, 0.9, 5.1, 6.5, 7.6], "r²SCAN+rVV10": [-0.25, 0.91, 4.9, 6.4, 7.5], "optB88-vdW": [-0.1, 0.95, 4.4, 6.0, 7.2], "RPBE": [0.08, 1.09, 3.0, 4.9, 6.1], "bonds_at_the_saddle": "C–H 1.50 Å", "log10_prefactor": 14.4}, {"step": "Ir(CH3C(O)CC(CH3)O)* → Ir* + CH3C(O)CC(CH3)O*", "rev-vdW-DF2": [0.32, 0.93, 3.7, 5.5, 6.7], "r²SCAN+rVV10": [0.33, 0.97, 3.3, 5.1, 6.4], "optB88-vdW": [0.27, 0.83, 4.8, 6.3, 7.4], "RPBE": [0.18, 0.78, 5.3, 6.7, 7.8], "bonds_at_the_saddle": "Ir–O 2.68 Å", "log10_prefactor": 13.6}, {"step": "CH3C(O)CC(CH3)O* → CH3C(C)O* + CH3CO*", "times": "3", "rev-vdW-DF2": [-0.19, 0.73, 5.0, 6.3, 7.1], "r²SCAN+rVV10": [-0.17, 0.74, 4.9, 6.2, 7.1], "optB88-vdW": [-0.17, 0.83, 4.0, 5.4, 6.4], "RPBE": [-0.48, 0.88, 3.5, 5.0, 6.0], "bonds_at_the_saddle": "C–C 1.90 Å", "log10_prefactor": 12.7}, {"step": "CH3C(C)O* → CH3CO* + C*", "times": "3", "rev-vdW-DF2": [-0.16, 0.63, 5.1, 6.3, 7.0], "r²SCAN+rVV10": [-0.36, 0.52, 6.3, 7.2, 7.8], "optB88-vdW": [-0.11, 0.71, 4.3, 5.6, 6.5], "RPBE": [0.12, 0.95, 1.7, 3.4, 4.6], "bonds_at_the_saddle": "C–C 1.96 Å", "log10_prefactor": 11.8}, {"step": "CH3CO* → CH2CO* + H*", "times": "6", "rev-vdW-DF2": [0.23, 0.95, 3.2, 4.7, 5.8], "r²SCAN+rVV10": [0.11, 0.88, 3.9, 5.4, 6.4], "optB88-vdW": [0.33, 1.08, 1.8, 3.5, 4.8], "RPBE": [0.49, 1.19, 0.6, 2.6, 4.0], "bonds_at_the_saddle": "C–H 1.48 Å", "log10_prefactor": 13.1}, {"step": "CH2CO* → CHCO* + H*", "times": "6", "rev-vdW-DF2": [-0.23, 0.38, 10.8, 11.3, 11.7], "r²SCAN+rVV10": [-0.17, 0.45, 10.1, 10.7, 11.2], "optB88-vdW": [-0.22, 0.42, 10.3, 10.9, 11.4], "RPBE": [-0.35, 0.26, 12.1, 12.4, 12.6], "bonds_at_the_saddle": "C–H 1.43 Å", "log10_prefactor": 14.7}, {"step": "CHCO* → CO* + CH*", "times": "6", "rev-vdW-DF2": [-1.31, 0.41, 9.4, 10.1, 10.6], "r²SCAN+rVV10": [-1.49, 0.37, 9.9, 10.5, 10.9], "optB88-vdW": [-1.3, 0.44, 9.2, 9.9, 10.4], "RPBE": [-1.37, 0.39, 9.6, 10.3, 10.8], "bonds_at_the_saddle": "C–C 1.66 Å", "log10_prefactor": 13.7}, {"step": "CO* → CO(g)", "times": "6", "rev-vdW-DF2": [2.18, 2.18, -6.5, -2.7, 0.0], "r²SCAN+rVV10": [2.43, 2.43, -9.2, -4.8, -1.8], "optB88-vdW": [2.13, 2.13, -6.0, -2.3, 0.4], "RPBE": [1.8, 1.8, -2.5, 0.7, 2.9], "log10_prefactor": 16.5}, {"step": "C* + H* → CH*", "times": "3", "rev-vdW-DF2": [-0.47, 0.63, 6.5, 7.6, 8.4], "r²SCAN+rVV10": [-0.37, 0.68, 6.0, 7.2, 8.1], "optB88-vdW": [-0.5, 0.66, 6.2, 7.3, 8.2], "RPBE": [-0.54, 0.62, 6.6, 7.7, 8.5], "bonds_at_the_saddle": "C–H 1.53 Å", "log10_prefactor": 13.2}, {"step": "2 H* → H2*", "times": "6", "rev-vdW-DF2": [0.96, 1.01, 4.0, 6.0, 7.3], "r²SCAN+rVV10": [1.18, 1.19, 2.2, 4.4, 6.0], "optB88-vdW": [0.88, 0.95, 4.7, 6.5, 7.8], "RPBE": [0.77, 0.93, 4.9, 6.7, 7.9], "bonds_at_the_saddle": "H–H 0.76 Å", "log10_prefactor": 14.9}, {"step": "H2* → H2(g)", "times": "6", "rev-vdW-DF2": [0.05, 0.05, 11.1, 11.0, 11.0], "r²SCAN+rVV10": [0.06, 0.06, 11.0, 10.9, 10.9], "optB88-vdW": [0.06, 0.06, 11.0, 10.9, 10.9], "RPBE": [-0.02, 0.0, 11.8, 11.6, 11.5], "log10_prefactor": 11.4}, {"step": "Ir* → Ir(s)", "reaction_energy_eV": {"rev-vdW-DF2": -1.83, "r²SCAN+rVV10": -1.93, "optB88-vdW": -1.73, "RPBE": -1.72}}]}, {"dose": "O2", "sum": "57/4 O2(g) + 9 CH* → 9 CO2(g) + 9/2 H2O(g) + 6 O*", "steps": [{"step": "O2(g) → O2*", "times": "57/4", "rev-vdW-DF2": [-1.59, 0.0, 5.2, 5.1, 5.1], "r²SCAN+rVV10": [-1.55, 0.0, 5.2, 5.1, 5.1], "optB88-vdW": [-1.61, 0.0, 5.2, 5.1, 5.1], "RPBE": [-0.87, 0.0, 5.2, 5.1, 5.1]}, {"step": "O2* → 2 O*", "times": "57/4", "rev-vdW-DF2": [-2.37, 0.13, 11.9, 12.1, 12.3], "r²SCAN+rVV10": [-2.57, 0.22, 10.9, 11.3, 11.6], "optB88-vdW": [-2.37, 0.1, 12.2, 12.4, 12.5], "RPBE": [-2.16, 0.13, 11.8, 12.1, 12.2], "bonds_at_the_saddle": "O–O 1.68 Å", "log10_prefactor": 13.2}, {"step": "CH* + O* → HCO*", "times": "9", "rev-vdW-DF2": [0.29, 1.7, -4.9, -1.7, 0.5], "r²SCAN+rVV10": [0.35, 1.84, -6.3, -2.9, -0.5], "optB88-vdW": [0.21, 1.69, -4.7, -1.6, 0.6], "RPBE": [0.12, 1.67, -4.5, -1.4, 0.8], "bonds_at_the_saddle": "C–O 1.88 Å", "log10_prefactor": 13.2}, {"step": "HCO* → CO* + H*", "times": "9", "rev-vdW-DF2": [-1.07, 0.51, 8.8, 9.6, 10.2], "r²SCAN+rVV10": [-1.16, 0.61, 7.7, 8.8, 9.5], "optB88-vdW": [-1.07, 0.5, 8.9, 9.7, 10.3], "RPBE": [-1.24, 0.36, 10.4, 10.9, 11.3], "bonds_at_the_saddle": "C–H 1.18 Å", "log10_prefactor": 14.1}, {"step": "CO* + O* → CO2*", "times": "9", "rev-vdW-DF2": [0.8, 1.28, -0.9, 1.5, 3.2], "r²SCAN+rVV10": [0.99, 1.42, -2.3, 0.4, 2.2], "optB88-vdW": [0.75, 1.3, -1.0, 1.4, 3.0], "RPBE": [0.36, 1.35, -1.5, 1.0, 2.7], "bonds_at_the_saddle": "O–C 1.76 Å", "log10_prefactor": 12.8}, {"step": "CO2* → CO2(g)", "times": "9", "rev-vdW-DF2": [0.17, 0.17, 12.3, 12.5, 12.6], "r²SCAN+rVV10": [0.26, 0.26, 11.4, 11.7, 11.9], "optB88-vdW": [0.22, 0.22, 11.8, 12.0, 12.2], "RPBE": [-0.1, 0.0, 13.0, 13.1, 13.1], "log10_prefactor": 14.0}, {"step": "H* + O* → OH*", "times": "9", "rev-vdW-DF2": [0.26, 1.18, 1.0, 3.1, 4.6], "r²SCAN+rVV10": [0.29, 1.33, -0.6, 1.8, 3.5], "optB88-vdW": [0.25, 1.21, 0.7, 2.9, 4.4], "RPBE": [0.2, 1.17, 1.1, 3.2, 4.7], "bonds_at_the_saddle": "O–H 1.43 Å", "log10_prefactor": 13.5}, {"step": "2 OH* → H2O* + O*", "times": "9/2", "rev-vdW-DF2": [-0.49, 0.0, 13.0, 13.1, 13.1], "r²SCAN+rVV10": [-0.47, 0.0, 13.0, 13.1, 13.1], "optB88-vdW": [-0.48, 0.0, 13.0, 13.1, 13.1], "RPBE": [-0.58, 0.0, 13.0, 13.1, 13.1], "bonds_at_the_saddle": "O–H 1.23 Å, H–O 1.20 Å", "log10_prefactor": 13.1}, {"step": "H2O* → H2O(g)", "times": "9/2", "rev-vdW-DF2": [0.53, 0.53, 10.0, 10.8, 11.3], "r²SCAN+rVV10": [0.7, 0.7, 8.2, 9.3, 10.1], "optB88-vdW": [0.52, 0.52, 10.1, 10.9, 11.4], "RPBE": [0.08, 0.08, 13.0, 13.1, 13.1], "log10_prefactor": 15.5}]}, {"dose": "H2", "sum": "6 H2(g) + 6 O* → 6 H2O(g)", "steps": [{"step": "H2(g) → H2*", "times": "6", "rev-vdW-DF2": [-0.05, 0.0, 5.8, 5.7, 5.7], "r²SCAN+rVV10": [-0.06, 0.0, 5.8, 5.7, 5.7], "optB88-vdW": [-0.06, 0.0, 5.8, 5.7, 5.7], "RPBE": [0.02, 0.02, 5.8, 5.7, 5.7]}, {"step": "H2* → 2 H*", "times": "6", "rev-vdW-DF2": [-0.96, 0.06, 10.7, 10.8, 10.9], "r²SCAN+rVV10": [-1.18, 0.0, 11.3, 11.3, 11.3], "optB88-vdW": [-0.88, 0.07, 10.6, 10.7, 10.8], "RPBE": [-0.77, 0.16, 9.6, 9.9, 10.1], "bonds_at_the_saddle": "H–H 0.76 Å", "log10_prefactor": 11.3}, {"step": "H* + O* → OH*", "times": "6", "values": "as above"}, {"step": "OH* + H* → H2O*", "times": "6", "rev-vdW-DF2": [-0.23, 0.56, 7.7, 8.6, 9.3], "r²SCAN+rVV10": [-0.18, 0.68, 6.4, 7.5, 8.4], "optB88-vdW": [-0.23, 0.57, 7.5, 8.5, 9.2], "RPBE": [-0.38, 0.49, 8.4, 9.3, 9.8], "bonds_at_the_saddle": "O–H 1.48 Å", "log10_prefactor": 13.6}, {"step": "H2O* → H2O(g)", "times": "6", "values": "as above"}]}]}, "competing_reactions": {"fastest_steps_of_each_reactant_and_ligand": {"Ir(acac)3*": [{"step": "Ir(acac)3* → Ir(CH3C(O)CC(CH3)O)(acac)2* + H*", "values": "as above"}, {"step": "Ir(acac)3* → Ir(acac)3(g)", "rev-vdW-DF2": [2.22, 2.22, -1.2, 3.0, 5.9], "r²SCAN+rVV10": [3.06, 3.06, -10.1, -4.4, -0.3], "optB88-vdW": [2.22, 2.22, -1.2, 3.0, 5.9], "RPBE": [-1.53, 0.0, 13.0, 13.1, 13.1], "log10_prefactor": 22.5}, {"step": "Ir(acac)3* + O* → Ir(CH3C(O)CC(CH3)O)(acac)2* + OH*", "rev-vdW-DF2": [-0.65, 1.43, -0.5, 2.1, 3.8], "r²SCAN+rVV10": [-0.84, 1.59, -2.2, 0.6, 2.6], "optB88-vdW": [-0.65, 1.37, 0.1, 2.5, 4.2], "RPBE": [0.27, 1.17, 2.3, 4.3, 5.7], "bonds_at_the_saddle": "C–H 1.41 Å, H–O 1.22 Å", "log10_prefactor": 14.6}], "O2*": [{"step": "O2* → 2 O*", "values": "as above"}, {"step": "O2* → O2(g)", "rev-vdW-DF2": [1.59, 1.59, 0.3, 3.2, 5.1], "r²SCAN+rVV10": [1.55, 1.55, 0.8, 3.6, 5.5], "optB88-vdW": [1.61, 1.61, 0.2, 3.0, 5.0], "RPBE": [0.87, 0.87, 8.0, 9.5, 10.5], "log10_prefactor": 17.2}], "H2*": [{"step": "H2* → H2(g)", "values": "as above"}, {"step": "H2* → 2 H*", "values": "as above"}], "acac*": [{"step": "acac* → CH3C(O)CC(CH3)O* + H*", "rev-vdW-DF2": [-0.39, 0.5, 9.4, 10.2, 10.7], "r²SCAN+rVV10": [-0.48, 0.52, 9.2, 10.0, 10.5], "optB88-vdW": [-0.36, 0.51, 9.2, 10.0, 10.6], "RPBE": [-0.46, 0.32, 11.2, 11.7, 12.0], "bonds_at_the_saddle": "C–H 1.48 Å", "log10_prefactor": 14.5}, {"step": "acac* → CH3C(CH)O* + CH3CO*", "rev-vdW-DF2": [-0.71, 0.39, 9.1, 9.8, 10.3], "r²SCAN+rVV10": [-0.8, 0.41, 9.0, 9.7, 10.2], "optB88-vdW": [-0.7, 0.37, 9.3, 10.0, 10.4], "RPBE": [-0.94, 0.36, 9.5, 10.1, 10.6], "bonds_at_the_saddle": "C–C 2.10 Å", "log10_prefactor": 13.2}, {"step": "acac* + O* → CH3C(O)CC(CH3)O* + OH*", "rev-vdW-DF2": [-0.13, 0.83, 5.7, 7.0, 8.0], "r²SCAN+rVV10": [-0.19, 0.88, 5.2, 6.6, 7.7], "optB88-vdW": [-0.11, 0.83, 5.6, 7.0, 8.0], "RPBE": [-0.26, 0.64, 7.7, 8.8, 9.5], "bonds_at_the_saddle": "C–H 1.28 Å, H–O 1.40 Å", "log10_prefactor": 14.4}]}, "the_precursor_alone": {"about": "One dose and purge of the precursor on the clean face at 400 °C, in rev-vdW-DF2's simulation.", "gases_given_off_less_taken_up_per_nm2": {"H2(g)": 4.9, "CO(g)": 2.9, "Ir(acac)3(g)": -0.48}, "left_on_each_nm2": {"C*": 4.0, "CH*": 0.16}, "one_of_its_routes": "Ir(acac)3(g) → Ir(s) + 6 CO(g) + 21/2 H2(g) + 9 C*", "steps": [{"step": "Ir(acac)3(g) → Ir(acac)3*", "values": "as above"}, {"step": "Ir(acac)3* → Ir(CH3C(O)CC(CH3)O)(acac)2* + H*", "values": "as above"}, {"step": "Ir(CH3C(O)CC(CH3)O)(acac)2* → Ir(acac)2* + CH3C(O)CC(CH3)O*", "values": "as above"}, {"step": "Ir(acac)2* → Ir(CH3C(O)CC(CH3)O)(acac)* + H*", "values": "as above"}, {"step": "Ir(CH3C(O)CC(CH3)O)(acac)* → Ir(acac)* + CH3C(O)CC(CH3)O*", "values": "as above"}, {"step": "Ir(acac)* → Ir(CH3C(O)CC(CH3)O)* + H*", "values": "as above"}, {"step": "Ir(CH3C(O)CC(CH3)O)* → Ir* + CH3C(O)CC(CH3)O*", "values": "as above"}, {"step": "CH3C(O)CC(CH3)O* → CH3C(C)O* + CH3CO*", "times": "3", "values": "as above"}, {"step": "CH3C(C)O* → CH3CO* + C*", "times": "3", "values": "as above"}, {"step": "CH3CO* → CH2CO* + H*", "times": "6", "values": "as above"}, {"step": "CH2CO* → CHCO* + H*", "times": "6", "values": "as above"}, {"step": "CHCO* → CO* + CH*", "times": "6", "values": "as above"}, {"step": "CO* → CO(g)", "times": "6", "values": "as above"}, {"step": "CH* → C* + H*", "times": "6", "rev-vdW-DF2": [0.47, 1.1, 2.6, 4.5, 5.8], "r²SCAN+rVV10": [0.37, 1.05, 3.2, 4.9, 6.2], "optB88-vdW": [0.5, 1.17, 1.9, 3.9, 5.3], "RPBE": [0.54, 1.17, 1.9, 3.9, 5.3], "bonds_at_the_saddle": "C–H 1.53 Å", "log10_prefactor": 14.2}, {"step": "2 H* → H2*", "times": "21/2", "values": "as above"}, {"step": "H2* → H2(g)", "times": "21/2", "values": "as above"}, {"step": "Ir* → Ir(s)", "values": "as above"}]}, "by_thermodynamics": {"about": "Each reactant's most favourable overall reaction by itself or with the film, whatever its rate, among the calculated solids and this network's gases, by rev-vdW-DF2's free energy at 300 °C.", "Ir(acac)3": {"reaction": "Ir(acac)3(g) → Ir(s) + 27/4 C(s) + 3 CO2(g) + 21/4 CH4(g)", "electronic energy, and free energy at 200, 300 and 400 °C with each gas at 1 bar, in eV": {"rev-vdW-DF2": [-4.68, -9.81, -10.78, -11.72], "r²SCAN+rVV10": [-4.52, -9.65, -10.61, -11.55], "optB88-vdW": [-4.56, -9.69, -10.65, -11.59], "RPBE": [-5.51, -10.64, -11.61, -12.55]}, "agreement": "The functionals agree on the sign at 300 °C, where they differ by up to 1.00 eV, or 9% of its mean size."}, "O2": {"reaction": "Ir(s) + O2(g) → IrO2(s)", "electronic energy, and free energy at 200, 300 and 400 °C with each gas at 1 bar, in eV": {"rev-vdW-DF2": [-2.81, -1.81, -1.61, -1.41], "r²SCAN+rVV10": [-2.98, -1.98, -1.78, -1.58], "optB88-vdW": [-3.06, -2.06, -1.87, -1.67], "RPBE": [-1.8, -0.8, -0.61, -0.41]}, "agreement": "The functionals agree on the sign at 300 °C, where they differ by up to 1.26 eV, or 86% of its mean size."}, "H2": "none"}, "decomposition_in_the_gas": {"method": "Single points in Gaussian bases in our DFT code, on PBE0-D3(BJ) structures, for the single steps that a search with the learned potential OrbMol-v2 found likeliest. Saddles have transition-state theory's rates, and bonds that break without one a ceiling, from rejoining at every collision. The rates are for 10 Pa of the vapour in 100 Pa of N2, and are forward ones alone, so less is lost where the products rejoin. Surfaces, chains and routes of several steps aren't counted, and can be far faster. Against 5 measured rates of silanes' and aluminium alkyls' eliminations at high pressure, the rates were off by a mean factor of 18.1 in ωB97M-V, 19.8 in PBE0-D3(BJ) and 86.0 in r²SCAN-D4. As free-energy barriers, in ωB97M-V, 8 differences between them of over 0.2 eV (0.68 on average) were 29% off, and 100% had the right sign. So ωB97M-V missed our pass mark (tenfold, with differences under 50% off and 85% right in sign). No transition metal's rate was checked, nor the slowing at low pressure. These rates aren't in the simulation.", "Ir(acac)3": {"fastest_at_400_°C": "Ir(acac)3 → Ir(acac)2 + acac", "log10 of a ceiling on the calculated channels' forward rate per second at 200, 300 and 400 °C": {"ωB97M-V": [-12.3, -6.2, -2.0], "PBE0-D3(BJ)": [-11.5, -5.6, -1.4], "r²SCAN-D4": [-12.6, -6.5, -2.2], "ωB97M(2)": [-14.3, -7.9, -3.4]}}, "O2": {"fastest_at_400_°C": "O2 → 2 O", "log10 of a ceiling on the calculated channels' forward rate per second at 200, 300 and 400 °C": {"ωB97M-V": [-48.3, -38.7, -32.0], "PBE0-D3(BJ)": [-49.1, -39.4, -32.5], "r²SCAN-D4": [-51.4, -41.2, -34.1], "ωB97M(2)": [-47.9, -38.4, -31.7], "CCSD(T)": [-45.8, -36.6, -30.2]}}, "H2": {"fastest_at_400_°C": "H2 → 2 H", "log10 of a ceiling on the calculated channels' forward rate per second at 200, 300 and 400 °C": {"ωB97M-V": [-39.8, -31.6, -25.8], "PBE0-D3(BJ)": [-38.0, -30.1, -24.5], "r²SCAN-D4": [-39.4, -31.3, -25.6], "ωB97M(2)": [-39.8, -31.6, -25.8], "CCSD(T)": [-40.2, -31.9, -26.1]}}}}, "simulated_growth": {"about": "Simulated every 25 °C. Growth is the metal's atoms a nm² in the last cycle, and counts from 0.15. It's unlimited, as in chemical vapour deposition, if it's over 30 or if a dose of the precursor by itself still deposits over a quarter as much after 200 to 1,900 s of it, on the shared steps, which lack any traps or routes that this cycle's add. That deposit may then still be changing, by tenfold or more. What one reactant deposits otherwise is named at about that share, and etching is a net loss of the metal. Such rates assume an endless supply of gas. Self-limited growth needn't be saturated, since the cycle may clear the residues that stop a reactant by itself. A window is where growth is self-limited, the metal's share of the deposit is within 9 at.% of the film's, the precursor doesn't go on depositing with its residues, and no foreign solid is named. One is named only if it's favoured at the end of every dose (in unlimited growth, of the precursor's), among the elements and the incomplete set of compounds, nearly all binary, that were calculated. The face also has to hold over one atom a nm² of each of its foreign elements, even if only in whole ligands, so a solid may be favoured within a window too. Of several, the one that gains most for each of its atoms is named, though another may be more stable. All four functionals put every checked deposition from a halide, a carbonyl or RuO4 too far uphill, by about half of its enthalpy's mean size, so a lack of growth, or etching, may be false even where they agree.", "doubt": "The precursor's carbon has no sink in the model's main runs, so any that stays shuts the face, and limits the growth by assumption. A lack of deposition by the precursor alone, or a window's upper end, is therefore no sign that it's stable. In the other limit, if its carbon can also become graphite with no barrier, which may be too easy, the precursor alone first goes on depositing at 225 °C in rev-vdW-DF2. Only bare C atoms and chains become graphite, so any other fragments can jam the face, and delay that by over 100 K. IrO2 or IrO3 leaves as fast as its vapour pressure in the model allows at 325 to 650 °C in rev-vdW-DF2; 500 to 650 °C in r²SCAN+rVV10; 325 to 650 °C in optB88-vdW. That rate is an upper bound, and the pressure can be several powers of ten off, so any etching, onset or end of growth there is unsure. Up to 400 °C the film is etched as IrO3 in only some functionals (375 to 400 °C in rev-vdW-DF2; 400 °C in optB88-vdW; 50 to 400 °C in RPBE), so that may be their error. At 50 °C that gas's vapour pressure is about 1e-21 Pa in rev-vdW-DF2, 1e-30 Pa in r²SCAN+rVV10, 1e-22 Pa in optB88-vdW and 1e2 Pa in RPBE.", "rev-vdW-DF2": {"outcomes": {"50 to 125 °C": "no growth of Ir", "150 to 325 °C": "self-limited growth", "350 °C": "no growth of Ir", "375 to 650 °C": "etching"}, "°C": [100, 150, 200, 250, 300, 350, 400], "Ir in a cycle": [0.013, 0.52, 0.91, 0.8, 0.6, -0.025, -6.4], "Ir from the precursor alone, with no sink for its carbon": [0, 0, 0, 0, 0, 0, 0], "Ir from the precursor alone, if its residues can form solids, and its carbon graphite, with no barrier": [0, 0, 0.04, 0.46, 3.3, 21, 100], "C left in broken ligands by its first dose": [14, 13, 11, 7.3, 5.6, 4.8, 4.3], "at_125_°C_where_the_cycles_give_no_growth": {"left_on_each_nm2": {"CH3C(O)O*": 5.5, "CH*": 0.14, "O*": 0.075, "H*": 0.056}, "most_limiting_step": "CH3C(O)O* → CH2C(O)O* + H*, in the dose and purge of O2. Its barrier on the bare face is 1.30 eV. Made ten times faster both ways, it raises the growth a few cycles later from 0.11 to 0.57, the most of 41 tried that pile up no residue. Over the last 20 of 200 more cycles the mean growth is 0.57 with that haste, and 0.11 without."}}, "r²SCAN+rVV10": {"outcomes": {"50 to 100 °C": "no growth of Ir", "125 to 525 °C": "self-limited growth", "550 to 650 °C": "etching"}, "°C": [100, 150, 200, 250, 300, 350, 400], "Ir in a cycle": [0.033, 0.7, 0.82, 0.82, 0.77, 0.82, 0.73], "Ir from the precursor alone, with no sink for its carbon": [0, 0, 0, 0, 0, 0, 0], "Ir from the precursor alone, if its residues can form solids, and its carbon graphite, with no barrier": [0, 0, 0.011, 0.15, 1.3, 10, 66], "C left in broken ligands by its first dose": [14, 14, 11, 8.3, 7.1, 7.4, 6.6], "at_100_°C_where_the_cycles_give_no_growth": {"left_on_each_nm2": {"CH3C(O)O*": 6.0, "H*": 3.6, "O*": 2.6, "CH*": 0.21}, "most_limiting_step": "CH3C(O)O* → CH2C(O)O* + H*, in the dose and purge of H2. Its barrier on the bare face is 1.21 eV. Made ten times faster both ways, it raises the growth a few cycles later from 0.033 to 0.22, the most of 36 tried that pile up no residue. Over the last 20 of 200 more cycles the mean growth is 0.22 with that haste, and 0.033 without."}}, "optB88-vdW": {"outcomes": {"50 °C": "no growth of Ir, with solid C favoured", "75 to 150 °C": "no growth of Ir", "175 to 350 °C": "self-limited growth", "375 °C": "no growth of Ir", "400 to 650 °C": "etching"}, "°C": [100, 150, 200, 250, 300, 350, 400], "Ir in a cycle": [0, 0.039, 0.61, 0.84, 0.74, 0.46, -1.6], "Ir from the precursor alone, with no sink for its carbon": [0, 0, 0, 0, 0, 0, 0], "Ir from the precursor alone, if its residues can form solids, and its carbon graphite, with no barrier": [0, 0, 0.055, 0.58, 4.2, 26, 120], "C left in broken ligands by its first dose": [14, 13, 12, 9.1, 7.1, 5.4, 4.2], "at_150_°C_where_the_cycles_give_no_growth": {"left_on_each_nm2": {"CH3C(O)O*": 6.1, "O*": 0.052}, "most_limiting_step": "CH3C(O)O* → CH2C(O)O* + H*, in the dose and purge of O2. Its barrier on the bare face is 1.42 eV. Made ten times faster both ways, it raises the growth a few cycles later from 0.039 to 0.26, the most of 42 tried that pile up no residue. Over the last 20 of 200 more cycles the mean growth is 0.27 with that haste, and 0.039 without."}}, "RPBE": {"outcomes": {"50 to 650 °C": "etching"}, "°C": [100, 150, 200, 250, 300, 350, 400], "Ir in a cycle": [-40, -280, -1300, -4600, -12000, -26000, -49000], "Ir from the precursor alone, with no sink for its carbon": [0, 0, 0, 0, 0, 0, 0], "Ir from the precursor alone, if its residues can form solids, and its carbon graphite, with no barrier": [0, 0, 0, 0, 0, 0, 0], "C left in broken ligands by its first dose": [0, 0, 0, 0, 0, 0, 0]}, "rev-vdW-DF2, if every adsorbate crowds every other": {"50 to 125 °C": "no growth of Ir, with solid C favoured", "150 to 200 °C": "self-limited growth, with solid C favoured", "225 to 325 °C": "self-limited growth", "350 °C": "no growth of Ir", "375 to 650 °C": "etching"}}, "one_simulated_cycle": {"about": "Cycle 3 of rev-vdW-DF2's simulation at 250 °C, on each nm². Only the largest amounts are given.", "doses": [{"dose": "Ir(acac)3", "gases_given_off_less_taken_up": {"H2(g)": 5.1, "CO(g)": 4.7, "Ir(acac)3(g)": -0.81}, "left_after_its_purge": {"CH*": 6.5, "C*": 0.47, "CCO*": 0.073, "CO*": 0.07, "CH2C*": 0.053}}, {"dose": "O2", "gases_given_off_less_taken_up": {"O2(g)": -14, "CO2(g)": 7.4, "H2O(g)": 3.3, "H2(g)": 0.018}, "left_after_its_purge": {"O*": 11}}, {"dose": "H2", "gases_given_off_less_taken_up": {"H2(g)": -11, "H2O(g)": 11}, "left_after_its_purge": {}}]}, "simulated_window_up_to_400_°C": {"rev-vdW-DF2": "150 to 325 °C", "r²SCAN+rVV10": "125 to 400 °C", "optB88-vdW": "175 to 350 °C", "RPBE": "none", "agreement": "The functionals disagree on whether there is one.", "rev-vdW-DF2, if every adsorbate crowds every other": "225 to 325 °C", "rev-vdW-DF2, if the steps whose tops weren't found have no barrier": "150 to 325 °C", "what the precursor's own deposition leaves of each window if its carbon can also become graphite with no barrier": {"rev-vdW-DF2": "150 to 225 °C", "r²SCAN+rVV10": "125 to 250 °C", "optB88-vdW": "175 to 225 °C"}, "caveat": "Within rev-vdW-DF2's window, a long dose of the precursor by itself favours solid C. It might go on decomposing on that solid, which the model can't show, so a real window may end far lower.", "solids_within_a_cycle": "At 250 °C rev-vdW-DF2 favours solid C after Ir(acac)3, by 0.86 eV an atom; and IrO2 after O2, by 0.46 eV an atom. The model keeps such atoms on top, for another dose to remove, so a real film may be less pure, or that solid."}}